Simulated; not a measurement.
{"formula": "ZnInGaSe3S", "space_group": "P1", "property": "spin–orbit splittings at the band edges", "method": {"name": "r²SCAN with spin–orbit coupling", "program": "dft", "known_error": "In our tests on 11 semiconductors with no atom heavier than tellurium, r²SCAN's split-off energies were typically 5% under the measured ones (in Carrier and Wei, arXiv:cond-mat/0403409), while its gaps are usually too narrow, and its spin splittings have had only one test against measurement (Sakano et al., arXiv:1205.3005)."}, "notes": ["The bands, and so the gap, were made self-consistent with spin–orbit coupling, with no atom moved.", "The remaining notes are on the crystal's structure and ground state.", "The gap in r²SCAN+rVV10 is typically 20 to 30% too narrow, by our tests."], "values": {"r²SCAN_gap_without_the_coupling_eV": 1.94, "r²SCAN_gap_with_the_coupling_eV": 1.84, "valence_top_at": "Γ", "conduction_bottom_at": "Γ", "valence_split_off_energy_eV": 0.31, "valence_spin_splitting_meV": 0, "valence_spin_splitting_coefficient_α_eV_Å": 0.12, "conduction_spin_splitting_meV": 0, "conduction_spin_splitting_coefficient_α_eV_Å": 0.14}, "structure": {"cell": {"a": 5.647, "b": 5.648, "c": 6.715, "alpha": 65.14, "beta": 65.15, "gamma": 89.31}, "sites": [["Zn", "1a", 0, 0, 0], ["In", "1a", 0.5076, 0.4884, 0.004], ["Ga", "1a", 0.7571, 0.2443, 0.5103], ["Se", "1a", 0.1151, 0.0817, 0.2824], ["Se", "1a", 0.3762, 0.8862, 0.725], ["Se", "1a", 0.6166, 0.6255, 0.2828], ["S", "1a", 0.8935, 0.3619, 0.739]], "relaxed_in": "r²SCAN+rVV10", "starting_structure": "a calculated one from the Open Quantum Materials Database"}, "ground_state": {"method": "r²SCAN+rVV10", "program": "dft", "energy_above_hull_meV_per_atom": 12, "magnetic_order": "none"}, "notes_on_the_results": {"notes": ["Without the coupling, the valence edge at Γ has three levels within 172 meV. With it, the second pair of levels there lies 95 meV lower than the first, and the third 389 meV lower. That fits one threefold level which the crystal field has split, with a split-off energy of 310 meV, though the levels' orbitals weren't examined.", "Without the coupling, the conduction edge isn't a threefold level that lies clear of the other bands, so it gets no split-off energy.", "Spins at the valence edge: the band's two branches lie within 1 meV of each other. Near Γ they part by 2αk, with a linear coefficient α of 0.12 eV Å roughly along [2 3 3] and next to nothing across it. The spins keep mostly to one axis, roughly along [2 3 −3]. Their component along it makes up 100% of their squared length, with each direction of k weighted by its splitting squared. Rashba's pattern makes up 50% of the spins' squared length, with the same weights.", "Spins at the conduction edge: the band's two branches lie within 1 meV of each other. Near Γ they part by 2αk, with a linear coefficient α of 0.14 eV Å along [1 2 3], 0.10 roughly along [1 −2 1], and next to nothing at right angles to both. The spins circle round the point at right angles to k, in Rashba's pattern. Their component along any one axis makes up at most 68% of their squared length, with each direction of k weighted by its splitting squared. Rashba's pattern makes up 90% of the spins' squared length, with the same weights."]}, "run_times": {"this_property": ["r²SCAN single point (7 atoms, 4×4×4 k-mesh): 14 s on 4 vCPUs (AMD EPYC).", "r²SCAN single point (7 atoms, 294 k-points): 14 s on 16 vCPUs (AMD EPYC).", "r²SCAN single point with band energies (7 atoms, 4×4×4 k-mesh, bands at 202 k-points): 14 s on 16 vCPUs (AMD EPYC).", "r²SCAN single point with band energies (7 atoms, 4×4×4 k-mesh, bands at 7 k-points): 14 s on 4 vCPUs (AMD EPYC).", "r²SCAN+SOC single point with band energies (7 atoms, 4×4×4 k-mesh, with a search for the band edges over many further k-points): 32 s on 16 vCPUs (AMD EPYC).", "Together these used 18 vCPU-minutes."]}}